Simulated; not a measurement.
{"series": "The Σ3 (55-4)/(-1-18)[1-10] asymmetric tilt boundary in fcc crystals", "what_changes": "the crystal", "about": "These values are gathered from the members' own records, and the series may have further members that aren't given here. A pair of members is compared in the methods that have both. The methods disagree on it if two put it in opposite orders, each by more than any stated margin, and it's otherwise too close to tell if one is within that margin. Signs are counted likewise. A percentage is null where the mean size is within the margin. Agreement between methods doesn't show that they're right.", "quantities": [{"quantity": "the boundary's energy, in J/m²", "methods_and_checks": ["DFT at 0 K in the DFT code, on the lowest form that a search with potentials found, but for any that was set aside. r²SCAN relaxed it, and PBEsol and RPBE are single points, scaled to their own bulk volumes. The parted faces keep the boundary's repeat, with no larger reconstruction, and may keep part of the boundary. This sort missed its lab check, of clean boundaries in metals. The median of three of our higher-energy boundaries stood for a polycrystal. The energies were measured hot, and ours are at 0 K. Works of separation are unchecked."], "members": [{"member": "Al", "r²SCAN": 0.505, "PBEsol": 0.416, "RPBE": 0.373}, {"member": "Cu", "r²SCAN": 0.68, "PBEsol": 0.702, "RPBE": 0.552}], "agreement": {"margin": 0.02, "all methods": {"on_each_member's_sign": {"agree": 2, "disagree": 0}, "on_each_pair's_order": {"agree": 1, "disagree": 0}}, "PBEsol against r²SCAN": {"on_each_member's_sign": {"agree": 2, "disagree": 0}, "on_each_pair's_order": {"agree": 1, "disagree": 0}, "mean_difference": -0.0335, "mean_absolute_difference_as_percent_of_the_mean_size": 9.4, "mean_absolute_difference_in_changes_between_members_as_percent_of_their_mean_size": 63.4}, "RPBE against r²SCAN": {"on_each_member's_sign": {"agree": 2, "disagree": 0}, "on_each_pair's_order": {"agree": 1, "disagree": 0}, "mean_difference": -0.13, "mean_absolute_difference_as_percent_of_the_mean_size": 21.9, "mean_absolute_difference_in_changes_between_members_as_percent_of_their_mean_size": 2.3}}}, {"quantity": "the work of separation, in J/m²", "methods_and_checks": ["DFT at 0 K in the DFT code, on the lowest form that a search with potentials found, but for any that was set aside. r²SCAN relaxed it, and PBEsol and RPBE are single points, scaled to their own bulk volumes. The parted faces keep the boundary's repeat, with no larger reconstruction, and may keep part of the boundary. This sort missed its lab check, of clean boundaries in metals. The median of three of our higher-energy boundaries stood for a polycrystal. The energies were measured hot, and ours are at 0 K. Works of separation are unchecked."], "members": [{"member": "Al", "r²SCAN": 1.59, "PBEsol": 1.75, "RPBE": 1.32}, {"member": "Cu", "r²SCAN": 2.85, "PBEsol": 3.0, "RPBE": 2.0}], "agreement": {"margin": 0.04, "all methods": {"on_each_member's_sign": {"agree": 2, "disagree": 0}, "on_each_pair's_order": {"agree": 1, "disagree": 0}}, "PBEsol against r²SCAN": {"on_each_member's_sign": {"agree": 2, "disagree": 0}, "on_each_pair's_order": {"agree": 1, "disagree": 0}, "mean_difference": 0.155, "mean_absolute_difference_as_percent_of_the_mean_size": 7.0, "mean_absolute_difference_in_changes_between_members_as_percent_of_their_mean_size": 0.8}, "RPBE against r²SCAN": {"on_each_member's_sign": {"agree": 2, "disagree": 0}, "on_each_pair's_order": {"agree": 1, "disagree": 0}, "mean_difference": -0.56, "mean_absolute_difference_as_percent_of_the_mean_size": 25.2, "mean_absolute_difference_in_changes_between_members_as_percent_of_their_mean_size": 46.0}}}, {"quantity": "the excess volume, in Å³/Å²", "methods_and_checks": ["DFT at 0 K in the DFT code, on the lowest form that a search with potentials found, but for any that was set aside. r²SCAN relaxed it, and PBEsol and RPBE are single points, scaled to their own bulk volumes. The parted faces keep the boundary's repeat, with no larger reconstruction, and may keep part of the boundary. This sort missed its lab check, of clean boundaries in metals. The median of three of our higher-energy boundaries stood for a polycrystal. The energies were measured hot, and ours are at 0 K. Works of separation are unchecked."], "members": [{"member": "Al", "r²SCAN": 0.3}, {"member": "Cu", "r²SCAN": 0.17}]}]}